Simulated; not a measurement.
{"formula": "Rb2CuFe(CN)6", "space_group": "I4/mmm", "property": "a calculation that gave no result", "of": {"calculation": "magnetocrystalline anisotropy", "settings": {"functional": "r2SCAN", "self-consistent": false}}, "method": {"name": "magnetocrystalline anisotropy, for the crystal as relaxed in r²SCAN", "program": "dft"}, "notes": ["The remaining notes are on the crystal's structure and ground state.", "r²SCAN can choose the wrong magnetic order, or give one to a crystal that really has none."], "caution": "The crystal's structure or ground state is in some doubt; see the notes after the results.", "structure": {"cell": {"a": 7.061, "c": 10.985}, "sites": [["Rb", "4d", 0, 0.5, 0.25], ["Cu", "2a", 0, 0, 0], ["Fe", "2b", 0, 0, 0.5], ["C", "4e", 0, 0, 0.3286], ["C", "8h", 0.3128, 0.3128, 0], ["N", "4e", 0, 0, 0.2221], ["N", "8h", 0.1961, 0.1961, 0]], "relaxed_in": "r²SCAN", "starting_structure": "a calculated one from the Materials Project"}, "ground_state": {"method": "r²SCAN", "program": "dft", "energy_above_hull_meV_per_atom": 141, "magnetic_order": "ferromagnetic", "kind_of_order_is_decided_in_this_method": false}, "notes_on_the_results": {"notes": ["The anisotropy is not settled, since the spins' response to spin–orbit coupling could not be solved in second variation. Self-consistent runs, which don't need that response, weren't made.", "The remaining notes are on the crystal's structure and ground state.", "The crystal's relaxation began in space group Fm-3m with 16 atoms in the primitive cell, and didn't keep that symmetry.", "The magnetic order is undecided, since the lowest states are too close to rank with confidence.", "Without a U, the gap in r²SCAN of a compound with moments on an open d shell can be several times too narrow."]}, "run_times": {"this_calculation": ["r²SCAN single point with force-theorem magnetic anisotropy, stopped by an error (32 atoms, 32 k-points, spin-polarised): 68 s on 16 vCPUs (AMD EPYC).", "r²SCAN single point (32 atoms, 32 k-points, spin-polarised): 65 s on 4 vCPUs (AMD EPYC).", "pymatgen, Ewald sums of magnetic dipoles: 1 s on 4 vCPUs (AMD EPYC).", "Together these used 23 vCPU-minutes."]}}